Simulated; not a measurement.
{"formula": "Ba8AuP5", "space_group": "I-4", "property": "magnetic ground state among collinear orders", "method": {"name": "r²SCAN+rVV10", "program": "dft", "known_error": "On insulators without a U in our tests, it told rightly whether a magnet has a net moment or is an antiferromagnet in 124 of 135, missed measured ordered moments by 0.4 μB on average, and gave an order to 9 of 22 that really have none. Its competing phases and elements may have used any of our builds. Put on one zero, their energies agreed within 0.13 meV per atom in nine of ten, but about one magnetic run in fifty ended in another state."}, "notes": ["The values leave out spin–orbit coupling.", "The gap in r²SCAN+rVV10 is typically 20 to 30% too narrow, by our tests.", "With spin–orbit coupling a gap in r²SCAN+rVV10 is usually too narrow, so it needn't be nearer the real one than the gap without."], "values": {"magnetic_order": "none", "kind_of_order_is_decided_in_this_method": true, "net_moment_μB_per_formula_unit": 0.0}, "structure": {"cell": {"a": 9.784, "c": 9.695}, "sites": [["Ba", "8g", 0.0666, 0.1879, 0.3138], ["Ba", "8g", 0.0791, 0.3327, 0.9425], ["Au", "2a", 0, 0, 0], ["P", "2c", 0, 0.5, 0.25], ["P", "8g", 0.1307, 0.2548, 0.6254]], "relaxed_in": "r²SCAN+rVV10", "starting_structure": "a calculated one from the Alexandria database"}, "ground_state": {"method": "r²SCAN+rVV10", "program": "dft", "energy_above_hull_meV_per_atom": 0}, "notes_on_the_results": {"notes": ["No moments survive from a start with parallel spins."]}}